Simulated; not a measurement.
{"title": "Selective deposition: Hf(NMe₂)₄ [tetrakis(dimethylamido)hafnium] on a layer of the inhibitor pyridine on a disordered RuO₂ layer on Ru(0001), with 3.8 OH per nm² (a model of ruthenium's native oxide)", "layer": {"each_molecule_binds_by": "pyridine → pyridine*", "molecules_in_the_full_cell": 3, "molecules_per_nm2": 1.9, "note": "The layer is taken as given here, whether or not it would form and last at a process's temperature."}, "notation": "A star marks what is bound to the surface, and an inhibitor's group is written as its formula in square brackets.", "series": [{"series": "Selective deposition: Hf(NMe₂)₄ [tetrakis(dimethylamido)hafnium] on a layer of pyridine on each surface", "what_changes": "the surface"}, {"series": "Selective deposition: each precursor on a layer of pyridine on a disordered RuO₂ layer on Ru(0001), with 3.8 OH per nm² (a model of ruthenium's native oxide)", "what_changes": "the precursor"}, {"series": "Selective deposition: Hf(NMe₂)₄ [tetrakis(dimethylamido)hafnium] on a layer of each inhibitor on a disordered RuO₂ layer on Ru(0001), with 3.8 OH per nm² (a model of ruthenium's native oxide)", "what_changes": "the inhibitor"}], "method": {"slab": "The slab has 3 atomic layers of the metal, of which the lowest is held at the bulk's places, under 16 formula units of RuO₂ that a learned potential cooled from 1400 K. r²SCAN+rVV10 chose the places of three split water molecules, and then relaxed shaken forms and the potential's annealed ones, until 60 further shakes gained under 0.02 eV. Learned potentials proposed the layer's packing. For this record DFT relaxed all but the 25 held atoms of the slab's 165 (Ru₉₁C₁₅H₂₁N₃O₃₅), in a periodic cell of 13.49 by 13.49 Å at 120° (1.57 nm²) that is 27.5 Å high. Those atoms and that height are the full layer's.", "dft": "Plane-wave PAW DFT, with a cutoff of 540 eV (around which the plane waves fade out), the single k-point (0.25, 0.25), Gaussian smearing of 0.2 eV and a dipole correction. Each gas is one molecule in a box, at the same cutoff. Structures were converged on r²SCAN+rVV10's own forces, to 0.05 eV/Å, or at worst 0.1, unless a doubt says otherwise, by our optimiser, in which a learned potential only chooses the next point. Each energy is then a single point with a search for lower electronic states, magnetic ones included. The values in optB88-vdW and rev-vdW-DF2 are such single points on r²SCAN+rVV10's structures, and not those methods' own minima or saddles.", "search": "The structures were proposed by the potential PET-MAD (PET-MAD-S 1.6, learned from r²SCAN without spin), with D3(BJ) added. For binding, the whole precursor was dropped on the layer from up to 28 starts, and the lowest were briefly annealed with the layer. A reaction's own start counts as bound too, unless the potential's way in to it has a hump that would hinder it. A lower start behind such a hump is noted, or listed as a reaction if it binds by over 1.8 eV. Each search's energies count from the lowest, in DFT, of a few forms of the layer alone, among them any lower one that it had itself made. These reactions were searched, unless a note says otherwise: the sort that is fastest on the clean face and up to two others, at the roomiest places that the layer leaves, and the likeliest of a few sorts of attack on the inhibitor. For each, the precursor was lowered into the layer from up to 28 starts, held with its bonds half made, and annealed. The lowest structures were climbed to saddles, or scanned along those bonds. Where the top was low, the precursor was also drawn back out by stages, to look for a higher point on its way in. DFT then converged the best path's top and its products, but didn't follow the path between them. A saddle has a negative curvature in DFT along the reacting bonds, and may have soft unstable motions besides. Where none was reached, the top is a structure that springs held, without the springs' energy, which can lie above or below the true saddle. Where the way in has a top too, the values are for the one whose free energy at 500 K is estimated to be higher, and each rate takes whichever is higher by its own method and temperature. A second learned potential also annealed some of the best structures, and its structure is used where DFT found that clearly lower. A lower pose or path, or another reaction altogether, may exist.", "states": "All of these are r²SCAN+rVV10's, unless a key names another method. An atom's number is its place in the cell, and a bonded neighbour is any atom within about 1.3 times the sum of the covalent radii, which at a saddle can be a mere contact. Energies count from the surface before the step, with any arriving gas far away. Atoms' moments are Hirshfeld's. The dipole is the whole cell's, and is positive where its positive end is on top. The room above a site is the mean distance to the inhibitors' nearest heavy atom from points 1.5, 3 and 4.5 Å above it, each counted up to 6 Å. Positions are those of the precursor and the atoms that hold it, with the vacuum along +z.", "rates": "Rates are by transition-state theory, from each named method's energies on r²SCAN+rVV10's structures, with a value for each temperature. The spread is the range of the methods' logarithms. rev-vdW-DF2 and optB88-vdW are close kin, so their agreement shows little. Gases are ideal, with their translation, rigid rotation, symmetry number and spin. Estimated vibrations come from a rule of ours, which turns a gas's rigid motions into soft vibrations and is fitted to calculated ones, so their prefactors are only typical ones. On 919 calculated states, most of them outside that fit, it misses the free energy's thermal part by 12% on average (about 13-fold in a rate at 280 °C), and by far more with bulky ligands, so it's shifted to match a like calculated state where there is one. For a bulky precursor that is bonded or reacting on an insulator's layer, that shift instead comes from fits of ours to how tightly its structure is held, made on about 4,000 calculated states. With each face left out in turn, they miss those states' thermal part by 5% on average (about threefold in a rate at 250 °C). They're less sure in the most crowded states, and at a top that is no saddle. On a conductor's layer the same fits are used, and are less sure, since they were made on insulators. They're corrected there by half of their mean miss on the clean face, for that precursor or else for others. Every site is taken to cover 0.2 nm², to match the calculated one, to ignore its neighbours and to trap each molecule that strikes it while it's empty. Desorption follows from that by detailed balance. “At once” marks a constant over kT/h, about 10¹³ s⁻¹, where this theory fails and no spread is given. A reaction's rate is how fast an unreacted site is converted for good, if that were its only reaction. A product can fall back until its by-product leaves, or until a further step uses it up, which is assumed to take a second. Only the time that a site spends unreacted is counted, so a rate can exceed that step's. The rate includes the wait for a molecule, so it can't exceed the collisions, and methods that all reach that limit may still differ on the barrier. Tunnelling, other conformers and a weakly bound molecule's free gliding are left out, so the spread isn't the whole error. These are single steps on an ideal face, and not rates of growth."}, "known_errors": ["This method's transition states missed our check against measurements: r²SCAN+rVV10 put 18 of 19, mostly of small molecules on silicon and metals, lower against the gas than experiments do, and was off by 0.38 eV on average (76% of their mean size, or 3.7 decades in a rate at 250 °C), and rev-vdW-DF2 by 0.30 eV (59%). A second check judged r²SCAN+rVV10's mean errors by pass marks that we fixed beforehand. Its measurements are mostly of small molecules, and its desorptions mostly of weakly bound ones, near 200 K. The 55 free-energy barriers to desorption from metals were 22% off, mostly too high, which passes, but is no better than guessing one value for all (rev-vdW-DF2 was 30% off, mostly too low, and misses). Without Au and Ag r²SCAN+rVV10's error is 32%, which would miss. The 31 on bare oxides and graphite were 18% off, which passes (rev-vdW-DF2 was 29% off, and misses). The 20 prefactors of desorption were 1.5 decades off, mostly too high, which only just passes, but is no better than guessing one value for all. The 16 free-energy barriers to a first reaction on metals were 26% off, mostly too low, which misses (rev-vdW-DF2 was 26% off, mostly too low, and misses). The 14 free-energy barriers to a layer's decomposition on metals were 51% off, mostly too high, which misses, and is no better than guessing one value for all (rev-vdW-DF2 was 50% off, and misses). The worst was four times too high, in a perfect layer that left its fragments no free site, and 3 more layers gave no value. The 10 chances that a precursor reacts at a collision were 4.2 decades off, too high in 8, which misses, and is no better than guessing one value for all (rev-vdW-DF2 was 4.0 decades off, too high in 8, and misses). About half of those references are our estimates from the dose that saturates a face, whereas the calculation is for its best site. The 12 chances that H₂ or CH₄ reacts at a collision with a metal were 1.6 decades off, too high in 12, which passes (rev-vdW-DF2 was 1.0 decades off, too high in 10, and passes). The 43 full layers' densities were 27% off, which misses. On metals the outcome was right for 42 of 43 molecules that react on heating, and 18 of 27 that leave whole, which misses. Another 5 of its slowest cases hadn't ended. No rate was checked for a precursor of Mo, Ru or Hf, on a native oxide, or for any precursor on a layer.", "The layer is one packing in a small periodic cell, on an ideal slab, and a missing molecule repeats in every cell. A real layer has a range of gaps, and boundaries and dirt, and can spread aside to make room. A co-reactant can also change it, as by hydrolysing a silane's remaining ligands. So these numbers don't say whether a real film grows. No barrier in a layer has been checked against a measurement.", "Forty cases on layers were searched again, from another seed and with twice the effort. In r²SCAN+rVV10, 76 bound states moved by 0.06 eV on average (5% of the binding), and three were lower by 0.2 to 0.9 eV. 126 reactions' tops moved by 0.15 eV (13% of their mean distance from the gas's level): 12 were lower by 0.2 to 1.3 eV, and 14 higher by 0.2 to 1.0. So the fastest rate at 250 °C moved over a hundredfold on 17 of 75 faces. Both searches share their potentials and their rules for sites, and can miss the same path.", "Outside the rates, energies are electronic ones, extrapolated to no smearing, with no zero-point, thermal or entropy terms and no spin–orbit coupling. They hold for this slab and coverage, and the slab's size wasn't varied for this case.", "These are calculated steps on ideal slabs, and no forecast of whether or where a film grows, even where the methods agree. A rule that we built on such steps called 22 of 50 published cases of selective deposition rightly (44%), where always saying “no selectivity” gets 25."], "on_the_full_layer": {"the_layer_alone": {"room_above_the_roomiest_site_Å": 5.1, "moments_muB": {"cell": -4.88}, "work_function_eV": 3.29, "cell's_moment_by_method_muB": {"r²SCAN+rVV10": 4.9, "rev-vdW-DF2": 0.7, "optB88-vdW": 0.7}, "dipole_e_Å": 1.72}, "binding": {"value": {"quantity": "adsorption energy of the whole precursor, which is negative where it binds", "eV": {"r²SCAN+rVV10": -1.63, "optB88-vdW": -1.72, "rev-vdW-DF2": -1.24}, "agreement": "The slab's 3 methods with dispersion agree on the sign, and span 0.48 eV, or 29% of r²SCAN+rVV10's value."}, "held_by": "bonding of its Hf to the face's O and hydrogen bonding of its N to the face's H", "shortest_distances_Å": {"its N to the face's H": 1.82, "its Hf to the face's O": 2.2}, "height_of_its_Hf_above_the_undisturbed_layer's_highest_heavy_atom_Å": -1.8, "bader_charge_of_the_bound_molecule_e": 0.28, "notes": ["In optB88-vdW the atoms' moments differ much from r²SCAN+rVV10's in the bound precursor and the layer alone.", "In rev-vdW-DF2 the atoms' moments differ much from r²SCAN+rVV10's in the bound precursor and the layer alone."], "notes_on_the_results": {"doubts": ["The search met a form of the layer that lies 0.18 eV below the one that it was given, and its energies count from that."]}}, "reactions": [{"sort": "exchange of its NMe₂ with the face's O–H", "equation": "O–H* + Hf(NMe₂)₄ → O–Hf(NMe₂)₃* + HNMe₂"}], "not_searched": ["No further reaction was searched, since in the learned potential the precursor reacts freely with the face itself."], "rates": {"celsius": [150, 250, 350], "gas_pressure_Pa": 10, "log10_collisions_with_a_site_per_second": [4.1, 4.1, 4.0], "the_whole_molecule": {"vibrations": "estimated", "entropy_of_adsorption_J_per_mol_K_at_250_C_and_1_bar": -286, "desorption": {"log10_prefactor_per_second_at_250_C": 22.8, "arrhenius_activation_energy_eV_at_250_C": {"r²SCAN+rVV10": 1.55, "rev-vdW-DF2": 1.16, "optB88-vdW": 1.64}, "log10_rate_constant_per_second": {"r²SCAN+rVV10": [4.3, 7.9, 10.3], "rev-vdW-DF2": [9.0, 11.6, "at once"], "optB88-vdW": [3.2, 7.0, 9.5], "spread": [5.8, 4.6, null]}}, "log10_share_of_sites_taken_if_it_did_not_react": {"r²SCAN+rVV10": [-0.4, -3.8, -6.2], "rev-vdW-DF2": [-4.9, -7.6, -9.4], "optB88-vdW": [-0.1, -2.9, -5.5], "spread": [4.8, 4.7, 3.9]}}, "reactions": [{"equation": "O–H* + Hf(NMe₂)₄ → O–Hf(NMe₂)₃* + HNMe₂"}]}}, "on_the_layer_with_one_molecule_missing": {"the_layer_alone": {"room_above_the_roomiest_site_Å": 5.4, "moments_muB": {"cell": -4.88}, "work_function_eV": 3.58, "cell's_moment_by_method_muB": {"r²SCAN+rVV10": 4.9, "rev-vdW-DF2": 0.8, "optB88-vdW": 0.9}, "dipole_e_Å": 1.47}, "binding": {"value": {"quantity": "adsorption energy of the whole precursor, which is negative where it binds", "eV": {"r²SCAN+rVV10": -2.05, "optB88-vdW": -2.14, "rev-vdW-DF2": -1.7}, "agreement": "The slab's 3 methods with dispersion agree on the sign, and span 0.44 eV, or 21% of r²SCAN+rVV10's value."}, "held_by": "bonding of its Hf to the face's O and hydrogen bonding of its N to the face's H", "shortest_distances_Å": {"its N to the face's H": 1.8, "its Hf to the face's O": 2.12}, "height_of_its_Hf_above_the_undisturbed_layer's_highest_heavy_atom_Å": -2.0, "bader_charge_of_the_bound_molecule_e": 0.56, "notes": ["In optB88-vdW the atoms' moments differ much from r²SCAN+rVV10's in the bound precursor and the layer alone.", "In rev-vdW-DF2 the atoms' moments differ much from r²SCAN+rVV10's in the bound precursor and the layer alone."]}, "reactions": [{"sort": "exchange of its NMe₂ with the face's O–H", "equation": "O–H* + Hf(NMe₂)₄ → O–Hf(NMe₂)₃* + HNMe₂"}], "not_searched": ["No further reaction was searched, since in the learned potential the precursor reacts freely with the face itself."], "rates": {"celsius": [150, 250, 350], "gas_pressure_Pa": 10, "log10_collisions_with_a_site_per_second": [4.1, 4.1, 4.0], "the_whole_molecule": {"vibrations": "estimated", "entropy_of_adsorption_J_per_mol_K_at_250_C_and_1_bar": -288, "desorption": {"log10_prefactor_per_second_at_250_C": 22.9, "arrhenius_activation_energy_eV_at_250_C": {"r²SCAN+rVV10": 1.98, "rev-vdW-DF2": 1.62, "optB88-vdW": 2.07}, "log10_rate_constant_per_second": {"r²SCAN+rVV10": [-0.6, 3.9, 6.9], "rev-vdW-DF2": [3.6, 7.3, 9.8], "optB88-vdW": [-1.7, 3.0, 6.2], "spread": [5.3, 4.3, 3.6]}}, "log10_share_of_sites_taken_if_it_did_not_react": {"r²SCAN+rVV10": [0.0, -0.2, -2.9], "rev-vdW-DF2": [-0.1, -3.3, -5.8], "optB88-vdW": [0.0, 0.0, -2.2], "spread": [0.1, 3.3, 3.6]}}, "reactions": [{"equation": "O–H* + Hf(NMe₂)₄ → O–Hf(NMe₂)₃* + HNMe₂"}]}}, "notes_on_the_results": {"doubts": ["This is one patch of 1.6 nm², whose sites differ from each other and from other patches', and it has many forms of much the same energy. Its thickness and oxygen content were set, and not calculated. In r²SCAN+rVV10 some of its Ru have weak moments, which weren't checked against a measurement."]}, "run_times": ["annealing of the layer with the learned potential PET-MAD and D3(BJ), 2 runs (154 to 165 atoms): 331 to 670 s each on 16 vCPUs (Intel Xeon).", "search for the precursor's poses on the layer with the learned potential PET-MAD and D3(BJ), 2 runs (191 to 202 atoms): 1,091 to 1,239 s each on 16 vCPUs (AMD EPYC).", "search for the precursor's reaction in the layer with the learned potential PET-MAD and D3(BJ), 2 runs (191 to 202 atoms): 3,704 to 4,708 s each on 16 vCPUs (AMD EPYC).", "r²SCAN+rVV10 relaxation of a molecule in the DFT code, with the learned potential PET-MAD choosing the steps (37 atoms): 101 s on 16 vCPUs (AMD EPYC).", "r²SCAN+rVV10 single point of a molecule in the DFT code, with a search for lower electronic states (37 atoms): 54 s on 16 vCPUs (AMD EPYC).", "a run of the DFT code that needed more memory, 9 runs (165 to 202 atoms): 2,231 to 10,024 s each on 16 vCPUs (Intel Xeon).", "r²SCAN+rVV10 relaxation, with the learned potential PET-MAD choosing the steps, 7 runs (165 to 202 atoms): 901 to 3,498 s each on 32 vCPUs (AMD EPYC, Intel Xeon).", "anneals by molecular dynamics, and relaxations with a learned potential, and not DFT, 4 runs (191 to 202 atoms): 108 to 173 s each on one shared H100.", "r²SCAN+rVV10 relaxation, with the learned potential PET-MAD choosing the steps, 4 runs (154 to 202 atoms): 1,131 to 3,380 s each on 16 vCPUs (AMD EPYC, Intel Xeon).", "r²SCAN+rVV10 single point, with a search for lower electronic states, 10 runs (154 to 202 atoms): 1,170 to 4,271 s each on 16 vCPUs (AMD EPYC, Intel Xeon).", "r²SCAN+rVV10 search for a saddle in the DFT code, with the learned potential PET-MAD choosing the steps, 2 runs (191 to 202 atoms): 3,862 to 4,749 s each on 32 vCPUs (Intel Xeon).", "r²SCAN+rVV10 relaxation of a molecule in the DFT code, with the learned potential PET-MAD choosing the steps (10 atoms): 20 s on 8 vCPUs (AMD EPYC).", "r²SCAN+rVV10 single point of a molecule in the DFT code, with a search for lower electronic states (10 atoms): 21 s on 8 vCPUs (AMD EPYC).", "rev-vdW-DF2 single point, with a search for lower electronic states, 10 runs (154 to 202 atoms): 597 to 2,954 s each on 16 vCPUs (AMD EPYC, Intel Xeon).", "optB88-vdW single point, with a search for lower electronic states, 10 runs (154 to 202 atoms): 1,172 to 4,337 s each on 16 vCPUs (AMD EPYC, Intel Xeon).", "rev-vdW-DF2 single point of a molecule in the DFT code, with a search for lower electronic states (37 atoms): 31 s on 16 vCPUs (AMD EPYC).", "optB88-vdW single point of a molecule in the DFT code, with a search for lower electronic states (37 atoms): 23 s on 16 vCPUs (AMD EPYC).", "rev-vdW-DF2 single point of a molecule in the DFT code, with a search for lower electronic states (10 atoms): 14 s on 8 vCPUs (AMD EPYC).", "optB88-vdW single point of a molecule in the DFT code, with a search for lower electronic states (10 atoms): 15 s on 8 vCPUs (AMD EPYC)."]}